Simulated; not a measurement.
{"formula": "CrAsO4", "space_group": "Cmmm", "property": "infrared spectrum", "method": {"name": "r²SCAN+U (U = 1 eV on Cr), from the harmonic vibrations at Γ and the Born charges, with those charges from Berry phases, and with the electronic permittivity in HSE06", "program": "dft", "known_error": "In our tests of r²SCAN on 200 measured infrared and Raman lines of 41 crystals, half of the frequencies were within 1.6% and nine in ten within 7%, soft ones worst, but no intensity was compared with a measurement; none of those tests was on a magnet."}, "notes": ["In our tests HSE06's electronic permittivity was 5% below the measured one in MnO, and 7 to 25% below PBEsol+U's in four oxides.", "By symmetry, the optical modes are 2Ag + 2B1g + B2g + B3g, seen in Raman spectra alone; and 3B1u + 3B2u + 3B3u, seen in infrared spectra alone.", "Only a few kinds of bond are examined in naming a mode's motion, so it may also stretch others.", "The lines are at their harmonic, transverse frequencies. Stability away from Γ wasn't calculated. Intensities are areas, averaged over directions and for a mole of the formula as it's written. A relative one has the largest as 100, and is null where symmetry forbids the line. Brackets give the direction of the field that is absorbed. Only the main shares of the kinetic energy are given.", "The remaining notes are on the crystal's structure and ground state.", "In our tests on oxides, the gap in r²SCAN with a U missed measured ones by 0.5 eV on average, and was about as often too wide as too narrow.", "r²SCAN+U can choose the wrong magnetic order, or give one to a crystal that really has none."], "structure": {"cell": {"a": 6.166, "b": 6.41, "c": 2.89}, "sites": [["Cr", "2a", 0, 0, 0], ["As", "2c", 0.5, 0, 0.5], ["O", "4h", 0.21, 0, 0.5], ["O", "4i", 0, 0.3134, 0]], "relaxed_in": "r²SCAN+U (U = 1 eV on Cr)", "starting_structure": "a calculated one from the Alexandria database"}, "values": {"infrared_active_lines": 9, "strongest_line_cm-1": 487, "its_intensity_km_per_mol": 1496, "total_intensity_km_per_mol": 5192, "highest_polar_longitudinal_frequency_cm-1": 867, "lines": [{"frequency_cm-1": 136, "symmetry": "B1g", "relative_intensity": null, "raman_active": true, "kinetic_energy": "O 100%"}, {"frequency_cm-1": 215, "symmetry": "B1u (∥ c)", "relative_intensity": 11, "raman_active": false, "kinetic_energy": "As 52%, Cr 38%"}, {"frequency_cm-1": 318, "symmetry": "B2u (∥ b)", "relative_intensity": 32, "raman_active": false, "kinetic_energy": "O 67%, Cr 32%"}, {"frequency_cm-1": 362, "symmetry": "B3u (∥ a)", "relative_intensity": 33, "raman_active": false, "kinetic_energy": "O 68%, Cr 31%"}, {"frequency_cm-1": 375, "symmetry": "B2u (∥ b)", "relative_intensity": 2, "raman_active": false, "kinetic_energy": "Cr 41%, As 37%, O 22%"}, {"frequency_cm-1": 448, "symmetry": "B3u (∥ a)", "relative_intensity": 20, "raman_active": false, "kinetic_energy": "As 57%, Cr 33%"}, {"frequency_cm-1": 458, "symmetry": "B1g", "relative_intensity": null, "raman_active": true, "kinetic_energy": "O 100%"}, {"frequency_cm-1": 475, "symmetry": "B3g", "relative_intensity": null, "raman_active": true, "kinetic_energy": "O 100%", "motion": "stretches As–O"}, {"frequency_cm-1": 487, "symmetry": "B1u (∥ c)", "relative_intensity": 100, "raman_active": false, "kinetic_energy": "O 72%, Cr 20%", "motion": "stretches As–O"}, {"frequency_cm-1": 576, "symmetry": "B2g", "relative_intensity": null, "raman_active": true, "kinetic_energy": "O 100%"}, {"frequency_cm-1": 594, "symmetry": "B2u (∥ b)", "relative_intensity": 68, "raman_active": false, "kinetic_energy": "O 77%, As 23%", "motion": "stretches As–O"}, {"frequency_cm-1": 663, "symmetry": "B1u (∥ c)", "relative_intensity": 19, "raman_active": false, "kinetic_energy": "O 85%, Cr 15%"}, {"frequency_cm-1": 706, "symmetry": "Ag", "relative_intensity": null, "raman_active": true, "kinetic_energy": "O 100%", "motion": "stretches As–O"}, {"frequency_cm-1": 715, "symmetry": "B3u (∥ a)", "relative_intensity": 62, "raman_active": false, "kinetic_energy": "O 89%", "motion": "stretches As–O"}, {"frequency_cm-1": 817, "symmetry": "Ag", "relative_intensity": null, "raman_active": true, "kinetic_energy": "O 100%", "motion": "stretches As–O"}]}, "ground_state": {"method": "r²SCAN+U", "program": "dft", "energy_above_hull_meV_per_atom": 22, "magnetic_order": "antiferromagnetic"}, "notes_on_the_results": {"notes": ["The Born charges, as means over directions and each element's atoms, are 3.32 for Cr, 5.05 for As and −2.09 for O. A line's dipole needn't follow from the mean Born charges, since their principal values run from −2.85 to −1.06 for O.", "The remaining notes are on the crystal's structure and ground state.", "The crystal lies 22 meV per atom above another structure of this formula, one from our own calculations in space group Pbcn."]}, "run_times": {"this_property": ["r²SCAN+U finite-difference Γ-point phonons with their ground state (12 atoms, 144 k-points, spin-polarised): 83 s on 16 vCPUs (Intel Xeon).", "r²SCAN+U single point with Berry-phase polarisation, 4 runs (12 atoms, 245 k-points, spin-polarised): 16 to 32 s each on 4 vCPUs (Intel Xeon), summing to 1.8 min.", "r²SCAN+U single point with Berry-phase polarisation, 7 runs (12 atoms, 245 k-points, spin-polarised): 12 to 22 s each on 16 vCPUs (Intel Xeon), summing to 2.0 min.", "HSE06 single point (12 atoms, 36 k-points, spin-polarised): 13 s on 16 vCPUs (Intel Xeon).", "HSE06 DFPT permittivity and Born charges with their ground state (12 atoms, 36 k-points, further k-points of its own for the field's response, spin-polarised): 57 s on 16 vCPUs (AMD EPYC).", "Together these used 80 vCPU-minutes."]}}